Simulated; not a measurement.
{"formula": "Y2O2(CN2)", "space_group": "P-3m1", "property": "large polarons", "method": {"name": "r²SCAN, by Fröhlich's model and Feynman's solution of it, from the band masses, the Born charges and the vibrations at Γ", "program": "dft", "known_error": "In our tests on six simple semiconductors and halides, the electrons' coupling lay within 20% of the value that follows from measurements in five (listed by Devreese, arXiv:cond-mat/0004497) and was half of it in CuCl (whose measured phonon we took from memory), and holes, edges of d or f bands and compounds of Pb, Bi or Po weren't tested."}, "notes": ["Masses are in electron masses, at the polar phonons' energy from each band edge, and α is the Fröhlich coupling. The model leaves out short-range forces, which can trap a carrier whatever its α.", "Here k is in the reciprocal vectors of the cell that is given.", "The remaining notes are on the crystal's structure and ground state.", "The gap in r²SCAN is typically 20 to 30% too narrow, by our tests."], "caution": "Some of these results are doubtful; see the notes after them.", "structure": {"cell": {"a": 3.708, "c": 8.18}, "sites": [["Y", "2d", "1/3", "2/3", 0.3226], ["C", "1a", 0, 0, 0], ["O", "2d", "1/3", "2/3", 0.6033], ["N", "2c", 0, 0, 0.15]], "relaxed_in": "r²SCAN", "starting_structure": "a calculated one from the Materials Project"}, "values": {"electron_frohlich_coupling": 2.27, "electron_polaron_binding_meV": 156, "electron_polaron_mass_m_e": 1.3, "hole_frohlich_coupling": 5.63, "hole_polaron_binding_meV": null, "hole_polaron_mass_m_e": null, "mean_longitudinal_polar_phonon_meV": 66}, "ground_state": {"method": "r²SCAN", "program": "dft", "energy_above_hull_meV_per_atom": 0, "magnetic_order": "none"}, "notes_on_the_results": {"notes": ["ε∞ is 3.80 and ε₀ is 11.0, and 1/ε∞ − 1/ε₀, as a mean over directions, is 0.174. The longitudinal polar modes that screen most lie between 34 and 83 meV.", "Electrons, at Γ: the conductivity mass is 0.78, and α uses ⟨√m⟩² = 0.81. Summed over the polar modes, α is 2.27, and with a mean phonon of 66 meV the length √(ħ/2mω) is 8.4 Å. The polaron is bound by 156 meV, and its mass is 1.3.", "Holes, at a point near k = (0.06, 0, 0.1): the conductivity mass is 3.9, and α uses ⟨√m⟩² = 4.9. Summed over the polar modes, α is 5.63, and with a mean phonon of 66 meV the length √(ħ/2mω) is 3.4 Å. The polaron is bound by 413 meV, and its mass is 32. With the band's anisotropy, the coupling is taken to add to the polaron's mass as α = 6.28 would in a round band. By direction and band, the masses run from about 2.2 to 10 or more, so one mass stands for them only roughly. The polaron's binding and mass count as no value, since so strongly coupled a carrier may well trap itself and hop, which a large polaron's model doesn't describe."]}, "run_times": {"this_property": ["r²SCAN DFPT Γ-point phonons, permittivity and Born charges with their ground state (7 atoms, 108 k-points, 108-point k-mesh for the density and further k-points of its own for the field's response): 22 s on 4 vCPUs (AMD EPYC).", "r²SCAN single point with band energies, 3 runs (7 atoms, 108 k-points): from 5 s (bands at 1 k-point) to 7 s (bands at 197 k-points) on 4 vCPUs (AMD EPYC), summing to 19 s.", "Together these used 2.7 vCPU-minutes."]}}